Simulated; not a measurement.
{"formula": "PbSe6Br2", "space_group": "C2/m", "property": "orbital make-up of the electronic states", "method": {"name": "r²SCAN+rVV10, with Löwdin's projections of the states", "program": "our DFT code", "known_error": "In our tests on 61 crystals, our DFT code and VASP agreed within 0.05 eV on a centre and 1 point on a share nine times in ten, but another choice of orbitals often changes a share by 10 to 60% of itself, and typically moves a centre by 0.1 eV, or by 0.3 for an early metal's d and 0.7 for a metal's p."}, "notes": ["Our DFT code projects the states on free atoms' orbitals, made orthogonal by Löwdin's method, and our own script averages over energy, so counts and shares are approximate.", "A shell's centre is the mean energy of the middle 80% of its filled states, over all its element's atoms, and its marks are the means around their 10% and 90% points. Its count includes its share of the bonds, so a formally empty shell has one too.", "Energies are from the valence-band top, and states are counted down to −17 eV. A shell may have gaps between its marks, so its centre is a mean and needn't be a level. Weight in a distant band can pull a mark far out, and the centre too.", "The shares of the highest filled and the lowest empty state are means over any states that are degenerate with them. Those within 0.3 eV can differ, since a flatter band nearby can outweigh that state.", "The rest of the states lies in shells that aren't named, such as most elements' outer s, or in no orbital, as between the atoms.", "These states are calculated without spin–orbit coupling, which would split Br 4p, Pb 6p and Se 4p."], "caution": "The crystal's structure or ground state is in some doubt; see the notes after the results.", "values": {"filled_shells": {"Pb 6s": {"electrons_per_atom": 2.0, "centre_eV": -7.04, "lower_mark_eV": -8.5, "upper_mark_eV": -1.0}, "Pb 6p": {"electrons_per_atom": 1.5, "centre_eV": null, "lower_mark_eV": null, "upper_mark_eV": -1.8}, "Se 4p": {"electrons_per_atom": 4.0, "centre_eV": null, "lower_mark_eV": null, "upper_mark_eV": -0.6}, "Br 4p": {"electrons_per_atom": 5.4, "centre_eV": -2.19, "lower_mark_eV": -3.7, "upper_mark_eV": -1.1}}, "shares_within_0.3_eV_of_the_valence_band_top_percent": {"Se 4p": 88, "Br 4p": 5, "Pb 6s": 1, "the rest": 6}, "shares_within_0.3_eV_of_the_conduction_band_bottom_percent": {"Se 4p": 73, "Pb 6p": 11, "Br 4p": 2, "the rest": 13}, "shares_of_the_highest_filled_state_percent": {"Se 4p": 86, "Br 4p": 5, "Pb 6s": 4, "the rest": 5}, "shares_of_the_lowest_empty_state_percent": {"Se 4p": 75, "Pb 6p": 11, "Br 4p": 1, "the rest": 13}}, "structure": {"cell": {"a": 9.717, "b": 13.461, "c": 4.314, "beta": 103.29}, "sites": [["Pb", "2a", 0, 0, 0], ["Se", "4i", 0.3297, 0, 0.193], ["Se", "8j", 0.1247, 0.3589, 0.0958], ["Br", "4h", 0, 0.1545, 0.5]], "relaxed_in": "r²SCAN+rVV10", "starting_structure": "a calculated one, made by putting other elements into a structure from the Materials Project or the Crystallography Open Database and relaxing it with the learned potential PET-OMat"}, "ground_state": {"method": "r²SCAN+rVV10", "program": "our DFT code", "energy_above_hull_meV_per_atom": 64, "magnetic_order": "none"}, "notes_on_the_results": {"notes": ["Part of Pb 6p lies far down, among the s bands, which pull its lower mark down to −14.2 eV, and can pull its centre too, which comes out at −4.21 eV, so neither is given as a value.", "Part of Se 4p lies far down, among the s bands, which pull its lower mark down to −7.2 eV, and can pull its centre too, which comes out at −3.07 eV, so neither is given as a value.", "The remaining notes are on the crystal's structure and ground state.", "The crystal's relaxation began in space group P-1 with 9 atoms in the primitive cell, and ended within 0.03 Å of the higher symmetry of space group C2/m.", "Spin–orbit coupling narrows the gap in r²SCAN+rVV10 little, if at all. In our tests on such compounds of Pb, Bi or Po, that gap was typically 20 to 30% narrower than HSE06's, which may itself be too wide."]}, "run_times": {"this_property": ["Our DFT code, r²SCAN+rVV10 single point with density of states (9 atoms, 96 k-points, 637-point k-mesh for the density of states): 50 s on 16 vCPUs (Intel Xeon)."]}}